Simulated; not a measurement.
{"formula": "NbMo3Ga2C2", "space_group": "P3m1", "property": "plasma frequency and Fermi velocity", "method": {"name": "r²SCAN", "program": "The DFT code and BoltzTraP2 26.3.1", "known_error": "In our tests on 28 metals, its plasma frequencies missed the measured ones by 13% in the median and were mostly too high, most of all in the magnets Fe and FeSn, at 1.7 and 2.6 times the measured."}, "notes": ["BoltzTraP2 interpolated the bands from 552 irreducible k-points. The sums over the Fermi surface are at 300 K, without spin–orbit coupling. The plasma frequency is Drude's, unscreened. All electrons are taken to have one mean free path λ, which isn't calculated. Correlations that make electrons heavier are left out."], "values": {"plasma_frequency_eV": 4.61, "rms_fermi_velocity_1e5_m_per_s": 4.39, "resistivity_times_mean_free_path_1e-16_ohm_m2": 11.1, "lowest_plasma_frequency_eV": 2.39, "highest_plasma_frequency_eV": 5.39, "resistivity_times_mean_free_path_along_best_axis_1e-16_ohm_m2": 8.43, "resistivity_times_mean_free_path_along_worst_axis_1e-16_ohm_m2": 29.6}, "structure": {"cell": {"a": 3.09, "c": 13.103}, "sites": [["Nb", "1a", 0, 0, 0], ["Mo", "1a", 0, 0, 0.325], ["Mo", "1b", "1/3", "2/3", 0.4997], ["Mo", "1b", "1/3", "2/3", 0.8184], ["Ga", "1a", 0, 0, 0.6585], ["Ga", "1b", "1/3", "2/3", 0.1668], ["C", "1c", "2/3", "1/3", 0.4122], ["C", "1c", "2/3", "1/3", 0.9045]], "relaxed_in": "r²SCAN", "starting_structure": "a calculated one from the Open Quantum Materials Database"}, "ground_state": {"method": "r²SCAN", "program": "dft", "energy_above_hull_meV_per_atom": 51, "magnetic_order": "none"}, "notes_on_the_results": {"notes": ["The plasma frequency is 5.39 eV in the ab plane and 2.39 along c, with a root mean square of 4.61. On their own k-mesh, these sums have 0.57 states per eV and atom at the Fermi level.", "The resistivity times λ is 8.43 × 10⁻¹⁶ Ω m² in the ab plane and 29.6 along c, with a harmonic mean of 11.1."]}, "run_times": {"this_property": ["r²SCAN single point with band energies, 2 runs (8 atoms, 441 k-points): 17 s (bands at 100 k-points) and 20 s (bands at 181 k-points) on 4 vCPUs (AMD EPYC).", "r²SCAN single point with band energies, 3 runs (8 atoms, 441 k-points): from 14 s (bands at 320 k-points) to 16 s (bands at 552 k-points) on 16 vCPUs (AMD EPYC), summing to 45 s.", "BoltzTraP2, band interpolation and Boltzmann transport, 3 runs (8 atoms, 6 bands): from 5 s (100 irreducible k-points) to 6 s (552 irreducible k-points) on 4 vCPUs (AMD EPYC), summing to 16 s.", "Together these used 16 vCPU-minutes."]}}